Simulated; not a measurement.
{"formula": "Cs3Na3MgI8", "space_group": "R-3m", "property": "Bader charges", "method": {"name": "r²SCAN+rVV10, with Bader's analysis of the density", "program": "our DFT code", "known_error": "In our tests on over 100 crystals, our DFT code's and VASP's mean charges of an element differed by 0.01 e in the median, and by about 0.3 e at most, in perchlorates, where our DFT code's match a calculation with all the electrons."}, "notes": ["A Bader charge is not an oxidation state: in a salt it's usually smaller, and in an alloy it also counts how the atoms share the space.", "Our own script averages the atoms' charges, and gives any maximum of the density on a bond between two like atoms of a non-metal or metalloid to those atoms.", "The values leave out spin–orbit coupling.", "The remaining notes are on the crystal's structure and ground state.", "The gap of a halide in r²SCAN+rVV10 is typically 25 to 35% too narrow, by our tests.", "With spin–orbit coupling a gap in r²SCAN+rVV10 is usually too narrow, so it needn't be nearer the real one than the gap without."], "structure": {"cell": {"a": 9.284, "c": 26.378}, "sites": [["Cs", "9d", 0.5, 0, 0.5], ["Na", "9e", 0.5, 0, 0], ["Mg", "3a", 0, 0, 0], ["I", "6c", 0, 0, 0.2668], ["I", "18h", 0.1546, 0.8454, 0.0628]], "relaxed_in": "r²SCAN+rVV10", "starting_structure": "a calculated one from the Alexandria database"}, "values": {"mean_charges_e": {"Cs": 0.81, "Na": 0.87, "Mg": 1.68, "I": -0.84}, "mean_basin_volumes_Å3": {"Cs": 40.1, "Na": 10.5, "Mg": 6.9, "I": 56.0}}, "ground_state": {"method": "r²SCAN+rVV10", "program": "our DFT code", "energy_above_hull_meV_per_atom": 62, "magnetic_order": "none"}, "notes_on_the_results": {"notes": ["The basins leave out 8% of the cell, where the density is under 0.001 electrons per bohr³."]}, "run_times": {"this_property": ["Our DFT code, r²SCAN+rVV10 single point with Bader charges (15 atoms, 4×4×4 k-mesh): 2.0 min on 4 vCPUs (Intel Xeon)."]}}